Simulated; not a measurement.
{"formula": "CdSbS2Cl", "space_group": "Pnma", "property": "point defect", "of": {"defect": "In on Cd's site"}, "method": {"name": "HSE06 supercell at one k-point, with the atoms held where r²SCAN left them after a search in PBEsol, and corrected for its size", "program": "VASP 6.6.1, with our DFT code for the band gap and the permittivities, and pydefect 0.10.1 for the correction"}, "notes": ["Charges from +1 to −1 were calculated, in a supercell of 60 atoms whose images lie 9.7 Å apart. There, at one mean-value k-point, away from Γ, VASP relaxed eleven defect structures with PBEsol, and then, with r²SCAN, the best at each charge that the defect held. A relaxation stops, often at its first step in the second functional, once it is predicted to gain under 4 meV more in the first or 8 meV in the second, and that gain is counted. One that runs out of steps may have up to 50 meV left. The size correction (after Kumagai and Oba) uses a static permittivity of 14 to 63 by axis.", "Only the nearest neighbours are listed, so longer bonds may be left out.", "The remaining notes are on the crystal's structure and ground state.", "The gap in r²SCAN is typically 20 to 30% too narrow, by our tests."], "caution": "Some of these results are doubtful; see the notes after them.", "structure": {"cell": {"a": 9.689, "b": 3.923, "c": 12.589}, "sites": [["Cd", "4c", -0.0029, 0.25, 0.2321], ["Sb", "4c", 0.316, 0.25, 0.9654], ["S", "4c", 0.0516, 0.25, 0.6104], ["S", "4c", 0.2392, 0.25, 0.3324], ["Cl", "4c", 0.431, 0.25, 0.6084]], "relaxed_in": "r²SCAN", "starting_structure": "a measured one from the Crystallography Open Database"}, "values": {"host_band_gap_eV": 2.41, "stable_charges": [1, -1], "transition_levels": [{"charges": "+1/-1", "above_valence_band_eV": 2.19, "below_conduction_band_eV": 0.22}]}, "ground_state": {"method": "r²SCAN", "program": "our DFT code", "energy_above_hull_meV_per_atom": 0, "magnetic_order": "none"}, "notes_on_the_results": {"notes": ["VASP then ran HSE06 on four of the defect's structures and on the perfect cell, with the atoms held. Those are the states that were stable in r²SCAN or might become so, and the hybrid hasn't tested any other charge. The valence-band top is the perfect cell's highest level, moved by r²SCAN's step from its k-point to the true top, and the gap of 2.4 eV is HSE06's by our DFT code. These values leave out spin–orbit coupling, which narrows the ground state's gap by 0.06 eV.", "As the Fermi level rises through the gap, the defect's charge goes from +1 to −1. (+1/−1) lies 2.19 eV above the valence-band top and 0.22 eV below the conduction-band bottom. It takes more than one electron at once (negative U), and there the charge 0 lies 0.15 eV higher.", "Counting from the valence-band top, the study from r²SCAN's energies, in the same gap, has (+1/0) at 2.16 eV; (0/−1) at 2.25 eV. That study's energy at a charge of 0 isn't plain r²SCAN's, whose self-interaction tends to spread a carrier. The trapped electron's energy is taken from its orbital, as calculated in the same structure without that carrier. Not all of that study's levels are settled.", "At a charge of +1, it has 2 Cl at 2.54 Å and 4 S at 2.58 to 2.69 Å, where Cd had 2 Cl at 2.60 Å and 4 S at 2.63 to 2.83 Å. At a charge of −1, it has 2 Cl at 2.84 Å and 4 S at 2.88 to 3.13 Å, where Cd had 2 Cl at 2.60 Å and 4 S at 2.63 to 2.83 Å, and lies 0.3 Å off the site.", "HSE06 often makes so wide a gap too narrow, by a few tenths of an eV or, in the widest, by over 2 eV, so levels may lie further from one edge or both than is given, and one just inside the true gap may be missed."], "on_the_method": {"known_error": "Twenty donors' levels were 0.13 eV from measured ones on average, but the eight deeper than 0.1 eV were 0.3 off and the worst 1.2."}}, "run_times": {"this_property": ["Our DFT code, r²SCAN single point, 2 runs (20 atoms): 15 s (20 k-points) and 27 s (84 k-points) on 4 vCPUs (AMD EPYC).", "Our DFT code, HSE06 single point with band energies (20 atoms, 24 k-points, bands at 3 k-points): 2.1 min on 32 vCPUs (AMD EPYC).", "Our DFT code, r²SCAN single point with band energies (20 atoms, 48 k-points, bands at 4 k-points): 20 s on 4 vCPUs (AMD EPYC).", "Our DFT code, r²SCAN DFPT Γ-point phonons, permittivity and Born charges with their ground state (20 atoms, 40 k-points, further k-points of its own for the field's response): 2.2 min on 16 vCPUs (AMD EPYC).", "pydefect, finite-size charge corrections, 19 runs: 2 to 4 s each on 4 vCPUs (AMD EPYC), summing to 49 s.", "Its runs, timed or not, include those on the perfect crystal, and the semilocal search for the defect's structures."]}}